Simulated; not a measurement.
{"film": "amorphous In–Zn oxide (In:Zn = 1:3)", "defect": "one H in an oxygen vacancy", "method": "Plane-wave PAW DFT in VASP 6.6.1, with the potentials In_d, Ga_d_GW, Zn, O and H, at 450 eV, in a periodic amorphous cell of about 72 metal atoms, made self-consistent at the one k-point (¼, ¼, ¼). Each run begins with a rough one in PBEsol, which in a charged cell gives a BRMIX warning, as it starts from neutral atoms. Every run is a single point at a structure that r²SCAN relaxed in our DFT code, in a cell that a learned potential had quenched. A defect's structure is a minimum from a search about one site. It needn't be the lowest there, nor its charge the stable one. The cell has one defect for about 100 O, and a uniform background cancels any charge. Its O are matched to the perfect film's by the least movement, which also names any vacant site, and a distance from the defect is from the nearest of that site and its H. r²SCAN and LAK are meta-GGAs, and HSE06 is a screened hybrid. A shift is a core electron's binding energy, as XPS sees it, less its element's mean in the perfect cell. An initial-state shift has no hole, and is that of the depth of r²SCAN's 1s level, for the metals too. A shift with the hole comes from the cost in total energy of taking an electron from one atom's O 1s, In 3d, Ga 2p or Zn 2p shell and out of the cell, while the valence electrons relax, without spin, and the atoms and the other core electrons are held. That cost less the 1s level's depth is set against its mean over eight O, or two atoms of that metal, drawn at random from the perfect cell, and the difference is added to the initial-state shift. A defect's cell is aligned with the perfect one on the levels of the half of the atoms that lie furthest from the defect. The atoms described are any hydroxyl's O, the nearest metal to any H on metal and, where electrons are trapped, the nearby metal or pair of metals whose spheres gain most s electrons in r²SCAN. Beside an H, those must also match the metals that hold the electrons in our DFT code. If that leaves no O or no metal, the most changed one is added, which is that within 4 Å whose 1s level the defect moves most, up or down. In, Ga and Zn count as bonded to O within 2.65, 2.35 and 2.5 Å, and to H within 2.45, 2.2 and 2.25, and H to O within 1.3.", "film's_making": "The film is modelled by 7 cubic, periodic and stoichiometric cells of 153 atoms, with no surface and no hydrogen of their own. A learned potential cooled each from a melt, at 30 K/ps from 1,900 to 700 K, at no pressure. Most compositions were cooled more slowly, but those like this one then tend to crystallise. 3 more of this film's cells were dropped for beginning to crystallise. r²SCAN relaxed the cells to zero pressure, though a cube keeps a shear stress of about 1 GPa, and aged them: it put a vacancy (neutral, and +2) or a proton at each O, or a hydride beside each metal atom, relaxed, undid that and relaxed again, and kept any form that was over 0.04 eV lower with no O–O or metal–metal bond. A wider search can still find lower ones. A sputtered or ALD film isn't made so, and its structure may differ.", "known_errors": "An initial-state shift can have the wrong sign beside a defect: in our first 450 or so defects, r²SCAN's hole added 0.4 to 1.0 eV at a hydroxyl, and took 0.3 to 1.0 eV from a metal with trapped electrons, 0.2 ± 0.1 from a hydride's metal and 0.1 ± 0.2 from an O beside a vacancy. Beside a charged defect that was alone, with no free carriers, the shifts would be roughly 0.2 eV higher for each positive charge and lower for each negative one, which can be 100% of them, and that isn't added. The few drawn atoms leave the zero of the shifts with a hole unsure by about 0.04 eV, or 8% of a shift of 0.5 eV. In five defects' cells, a cutoff of 600 eV or four k-points moved r²SCAN's shifts by at most 0.01 eV, or 2% of their mean size. Between gases, such shifts were within about 5% of those of PySCF with all electrons, though each metal had only two or three gases. No larger cell was tried, and no second code has repeated a film.", "lab_check": "Against hydroxyls' measured O 1s shifts in eight crystalline hydroxides and oxyhydroxides, r²SCAN's were 14% (0.16 eV) off on average, mostly too small, which passes our bar of 25%. LAK's and HSE06's were 12% off. In amorphous InGaZnO₄, ZnGa₂O₄ and ZnAl₂O₄, seven separations of O 1s from a metal's line, less the same in that metal's own oxide, were 92% (0.23 eV) off in r²SCAN, which misses that bar, though the sources themselves scatter by 0.1 to 0.3 eV. The shifts of metal–metal bonds in GaSe and InSe had the right sign and were 33% too small, but are too few for a test. No shift at a vacancy or a hydride was checked.", "series": "XPS shifts: single H atoms in oxygen vacancies in amorphous In–Zn oxide (In:Zn = 1:3)", "cell": {"name": "cell 2, site 130", "atoms_with_no_defect": "In18 Zn54 O81", "side_Å": 12.27, "film's_density_g/cm³": 6.03}, "charge": "−1", "hydrogen_is": "H on metal", "metals_about_the_vacant_site_in_the_perfect_film": "InZn3", "atoms_within_4_Å_of_the_defect_or_described_below,_by_their_numbers_in_this_cell,_xyz_in_Å": "the vacant site: -0.93 1.41 -0.52; H 152: 0.00 0.00 0.00; Zn 19: -1.32 -0.80 -0.38; Zn 71: 1.54 -0.06 0.69; In 13: 0.47 1.83 -1.47; Zn 40: -2.47 1.91 -1.43; Zn 26: -0.93 2.12 1.31; O 106: 2.18 0.54 -1.08; O 116: 1.00 1.60 1.73; O 131: -1.91 -0.76 1.56; O 117: -2.84 -0.13 -1.47; O 133: -0.49 -2.47 -1.08; O 80: -3.07 1.94 1.16; O 102: -0.04 -0.16 -2.90; O 146: 1.62 -1.56 1.96; O 88: -1.35 4.08 1.08; O 112: -2.16 2.00 -3.44; Zn 41: -1.93 -0.18 -3.26; In 2: -0.47 -2.01 2.60; O 118: 2.03 3.44 -0.81; Zn 31: 2.46 -0.68 -2.58; In 14: -1.26 5.03 -0.76; O 101: 1.10 2.22 -3.49; Zn 23: 0.02 -2.12 -3.09; O 97: -4.33 2.65 -1.57; O 127: -0.43 4.62 -2.66; Zn 52: 2.17 3.12 1.14", "about_this_form": ["A wider search in r²SCAN has since found a lower form at this site and charge.", "In r²SCAN this form's highest filled level lies over the conduction edge or within 0.3 eV of it, so in a larger cell the band may take its electrons.", "Its H is bonded as at charge +1, and metals nearby trap the two further electrons. Except in Ga-rich films with no In, such forms nearly always lie over their site's form at +1 in HSE06, even with the Fermi level at the conduction edge."], "atoms": [{"line": "O 1s of atom 106", "is": "the most changed O within 4 Å", "neighbours_(and_how_many_O_each_metal_has)": "Zn at 1.96 Å (4 O), Zn at 1.97 Å (3 O), Zn at 2.06 Å (5 O), In at 2.18 Å (4 O)", "from_the_defect_Å": 2.49, "in_the_perfect_film": "Zn at 1.93 Å (4 O), Zn at 1.97 Å (4 O), In at 2.07 Å (5 O), Zn at 2.11 Å (5 O)", "moved_from_there_Å": 0.19, "initial-state_shift_in_r²SCAN_eV": -0.29, "of_which_the_change_from_the_perfect_film_eV": -0.41, "shift_with_the_hole_eV": {"r²SCAN": -0.36, "LAK": -0.38, "HSE06": -0.41}}, {"line": "Zn 2p of atom 19", "is": "the nearest metal to an H on metal", "neighbours": "O at 1.98, 2.00 and 2.03 Å; H at 1.59 Å; nearest metal Zn at 2.92 Å", "from_the_defect_Å": 1.59, "in_the_perfect_film": "O at 1.98, 1.99, 2.03 and 2.03 Å; nearest metal Zn at 2.90 Å", "moved_from_there_Å": 0.22, "initial-state_shift_in_r²SCAN_eV": 0.45, "of_which_the_change_from_the_perfect_film_eV": 0.19, "shift_with_the_hole_eV": {"r²SCAN": 0.17, "LAK": 0.16, "HSE06": 0.14}}, {"line": "In 3d of atom 13", "is": "a metal with a share of the trapped electrons", "neighbours": "O at 2.15, 2.18, 2.33 and 2.50 Å; H at 2.40 Å; nearest metal Zn at 2.94 Å", "from_the_defect_Å": 1.75, "in_the_perfect_film": "O at 2.05, 2.07, 2.07, 2.17 and 2.40 Å; nearest metal Zn at 3.05 Å", "moved_from_there_Å": 0.33, "s_electrons_gained_in_r²SCAN": 0.12, "initial-state_shift_in_r²SCAN_eV": 0.13, "of_which_the_change_from_the_perfect_film_eV": 0.16, "shift_with_the_hole_eV": {"r²SCAN": -0.52, "LAK": -0.52, "HSE06": -0.59}}], "other_atoms_within_4_Å": {"columns": "the atom (and its neighbours), its distance from the defect in Å, its initial-state shift in r²SCAN, and the change in that from the perfect film, in eV", "rows": ["Zn 71 (3 O and 1 H, was 4 O) 1.68 0.25 -0.28", "Zn 40 (3 O, was 5 O) 1.85 0.55 0.55", "Zn 26 (4 O, was 5 O) 1.96 0.52 0.51", "O 116 (InZn3) 2.56 -0.11 0.00", "O 131 (In2Zn2) 2.57 0.11 -0.12", "O 117 (Zn4) 2.63 0.24 0.26", "O 133 (InZn3) 2.74 -0.14 -0.18", "O 80 (InZn3, was InZn4) 2.77 0.22 0.26", "O 102 (InZn3) 2.90 -0.58 -0.17", "O 146 (InZn3) 2.99 0.41 -0.05", "O 88 (InZn3) 3.14 -0.04 -0.01", "O 112 (InZn3) 3.22 -0.07 -0.02", "Zn 41 (5 O) 3.32 -0.07 0.01", "In 2 (6 O) 3.32 0.45 0.10", "O 118 (InZn3) 3.60 -0.49 -0.29", "Zn 31 (4 O) 3.63 -0.17 -0.06", "In 14 (5 O) 3.64 0.14 0.02", "O 101 (In2Zn2) 3.69 -0.27 -0.33", "Zn 23 (5 O) 3.75 -0.14 -0.07", "O 97 (Zn4) 3.76 -0.04 -0.03", "O 127 (In2Zn2) 3.88 -0.17 -0.14", "Zn 52 (4 O) 3.91 -0.37 -0.03"]}, "initial-state_shifts_in_r²SCAN_of_the_cell's_80_O": {"mean_change_from_the_perfect_film_of_the_14_within_4_Å_eV": -0.09, "greatest_eV": {"here": 0.63, "at_the_same_sites_in_the_perfect_film": 0.61}, "number_over_+0.8_eV": {"here": 0, "at_the_same_sites_in_the_perfect_film": 0}}, "rough_addition_to_the_shifts_beside_the_defect_if_it_were_alone,_with_no_background_or_free_carriers,_as_a_point_charge_in_the_film's_calculated_static_permittivity_eV": -0.21, "mean_seconds_for_one_hole_on_16_vCPUs,_with_the_last_two_starting_from_r²SCAN's_orbitals": {"the start in PBEsol": 150, "r²SCAN": 268, "LAK": 297, "HSE06": 1759}, "run_times": ["r²SCAN ground state, with core levels and field gradients, in VASP, 2 runs (153 atoms): 330 to 615 s each on 16 vCPUs (AMD EPYC, Intel Xeon).", "single points with a core hole in r²SCAN, then LAK, then HSE06, in VASP, 3 runs (153 atoms): 2,219 to 2,658 s each on 16 vCPUs (AMD EPYC, Intel Xeon).", "LAK ground state, with core levels and field gradients, in VASP (153 atoms): 476 s on 16 vCPUs (Intel Xeon).", "HSE06 ground state, with core levels and field gradients, in VASP (153 atoms): 1,650 s on 16 vCPUs (AMD EPYC)."]}